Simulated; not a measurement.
{"material": "amorphous SiO₂/largely crystalline HfO₂ with an oxide layer of 50% Ag and 50% Ge", "family": "dipole layers between amorphous silica and largely crystalline hafnia", "design": {"dopant": "Ag", "codopant": "Ge", "share": 50}, "added_cations_1e14_per_cm2": {"Ag": 3.63, "Ge": 3.63}, "method": "Learned potentials made this structure. NEP89 quenched the two films, and PET-MAD relaxed them, and then, with every mass set to 25 u, melted the middle of the stack at 5000 K, held it at 3200 K for 4.5 ps, cooled it to 1400 K in 9 ps and then to 100 K, and relaxed it. r²SCAN at 500 eV (PAW, Γ point, dipole correction) then relaxed it for up to 12 steps, towards 0.12 eV/Å. Atoms tagged 0 stayed where the potentials put them, and those tagged 2 moved as one body. The undoped stacks' and crystalline oxides' values were calculated beforehand in the DFT code, with the same PAW files. A threshold shift is the vacuum step of a blank, which is the same stack with a layer of HfO₂, less this stack's.", "check_against_measurements": "This method missed its check: for six elements, differences between mean shifts were 0.32 V off, where 0.25 was allowed and predicting no change gives 0.44. That supports a large change's direction, and not its size. The other quantities are unchecked. No measured shift was compared for Ag. No measured shift was compared for Ge.", "limits": "There is no silicon channel, gate metal or fixed charge, and the layer was put at the interface by hand. The potentials have no explicit long-range electrostatics. PET-MAD's energies favour large dipoles more than r²SCAN's do, so it probably exaggerates differences between layers. The slab's free faces can set its gap. The melt's height is fixed by an assumed volume for each oxide, which the added thickness mostly repeats.", "note": "This is one small glass. Its step scatters from glass to glass by 0.6 to 1.2 V, depending on the layer, so only the mean of many is a prediction. A state's shares are as the DFT code divides it among the atoms, and another division would give other shares.", "zero_of_the_shifts": "The blank only adds HfO₂ to HfO₂, which should shift nothing, yet its vacuum step lies 0.26 ± 0.05 V from that of the stack with no layer, for an unknown cause. So the zero of these shifts is unsure by about that much, and those from the blank were mostly more negative than the measured ones.", "threshold_shift_of_all_cells_V": {"mean": -0.768, "standard_error": 0.079, "cells": 123, "mean_from_the_stack_with_no_layer": -0.512}, "r2SCAN": {"vacuum_step_hafnia_less_silica_eV": -1.016, "slab_gap_eV": 2.815, "highest_filled_state_shares": {"Si": 0.0, "O": 0.45, "Hf": 0.03, "Ge": 0.0, "Ag": 0.51}, "lowest_empty_state_shares": {"Si": 0.02, "O": 0.51, "Hf": 0.08, "Ge": 0.09, "Ag": 0.3}, "threshold_shift_V": -0.512, "largest_force_left_eV_per_angstrom": 0.067, "dopants": {"Ag": {"effective_coordination_number": 3.34, "oxygen_bond_angstrom": 2.327, "share_of_its_oxygens_on_Si": 0.13, "share_of_its_oxygens_on_Hf": 0.8}, "Ge": {"effective_coordination_number": 3.91, "oxygen_bond_angstrom": 1.761, "share_of_its_oxygens_on_Si": 0.29, "share_of_its_oxygens_on_Hf": 0.57}}, "Si_O_Si_bridges": 43, "oxygens_on_one_Si": 10, "O_O_bonds": 0}, "structure_from_the_learned_potentials": {"cell_angstrom": [10.5, 10.5, 29.0], "elements": "Si O O O O O O O O O Si O Si O O Si Si Si O O O O Si O O O O O Si O O Si O O O Si Si O O O O O O O O Si O Si O O Si Si Si O Si Si Si Si O O Si O O Si O O O Si O O Si O O O Hf Hf Hf O O Hf Hf O O O O Hf O O O Hf O O Hf O O O Hf O O Hf Hf Hf O Hf O O O O Hf O Hf O O O Hf Hf O O O O Hf O Hf O Hf O O O O Hf O O O O O O O Hf O O O O Hf Hf O O O Ge Ag Ag Ge O Ge Ag O O O O O O Ge Ag", "tags": "101111111000101100001001001001001111110001001000101111111000110011000111211211111111222211121212121221211221222221112122212122121222112111211222111111111111111111", "positions_angstrom": [[6.959, 3.831, 11.276], [1.604, 3.578, 8.795], [9.145, 1.353, 9.936], [0.31, 9.811, 13.176], [4.275, 4.254, 13.432], [8.015, 9.601, 9.88], [7.074, 10.48, 12.579], [6.075, 4.546, 10.117], [3.17, 8.746, 10.042], [5.848, 6.997, 9.158], [1.526, 3.075, 7.262], [8.261, 9.441, 5.531], [9.426, 2.338, 11.168], [1.726, 1.472, 7.197], [9.725, 5.798, 13.365], [0.613, 5.758, 12.48], [8.939, 3.014, 6.177], [4.393, 4.19, 7.204], [9.164, 0.213, 7.654], [5.529, 4.785, 6.146], [5.017, 0.218, 10.933], [5.599, 0.946, 6.36], [9.341, 0.075, 6.036], [1.036, 7.325, 12.385], [7.541, 5.536, 7.715], [2.897, 3.779, 6.598], [6.4, 2.323, 11.466], [0.413, 10.182, 5.774], [8.28, 0.438, 8.974], [1.596, 4.741, 13.357], [4.138, 5.215, 8.437], [7.196, 8.347, 6.163], [9.22, 1.672, 12.639], [6.528, 8.028, 11.516], [0.554, 9.162, 10.524], [0.254, 8.69, 12.039], [1.794, 9.548, 9.59], [4.271, 2.065, 15.964], [1.435, 9.415, 8.014], [3.192, 10.084, 6.126], [8.231, 4.339, 5.474], [8.224, 0.257, 15.336], [5.116, 2.912, 7.9], [6.744, 0.899, 8.689], [8.35, 7.004, 9.954], [7.1, 5.345, 6.156], [7.702, 2.66, 7.201], [7.386, 6.855, 8.659], [2.523, 0.513, 9.864], [7.171, 6.848, 5.475], [1.427, 3.768, 10.413], [5.026, 5.731, 9.739], [5.875, 0.946, 12.097], [6.962, 4.706, 12.592], [3.975, 10.195, 9.869], [7.94, 8.324, 10.837], [5.188, 7.402, 12.19], [1.708, 10.411, 6.758], [7.702, 8.119, 7.692], [9.097, 1.572, 5.385], [3.818, 1.461, 14.498], [2.608, 2.346, 13.813], [4.488, 10.1, 8.355], [6.295, 1.896, 7.498], [0.716, 5.176, 10.949], [4.972, 1.282, 13.394], [5.653, 8.899, 6.181], [4.717, 10.113, 6.746], [10.487, 3.394, 6.688], [0.493, 2.629, 11.047], [2.881, 3.739, 12.934], [2.808, 3.627, 11.293], [4.676, 6.007, 23.614], [0.994, 5.89, 19.959], [3.901, 6.709, 17.046], [6.115, 9.51, 22.088], [7.59, 2.124, 16.272], [4.52, 4.896, 16.248], [6.689, 3.027, 14.892], [7.252, 0.782, 19.411], [1.877, 7.785, 19.366], [6.468, 2.525, 19.987], [1.09, 4.277, 17.884], [6.17, 5.933, 19.983], [2.234, 6.009, 23.563], [0.864, 2.509, 22.082], [9.927, 9.508, 23.614], [5.0, 0.76, 21.797], [10.136, 6.143, 16.153], [2.254, 0.54, 19.487], [6.49, 9.488, 19.928], [10.249, 7.759, 21.8], [8.866, 10.403, 13.396], [5.001, 7.758, 21.801], [8.53, 3.653, 10.876], [10.25, 4.26, 21.798], [5.998, 4.887, 14.267], [2.234, 2.509, 23.556], [9.061, 1.179, 18.804], [8.78, 4.257, 23.191], [6.118, 2.508, 22.093], [7.301, 4.35, 19.385], [9.927, 6.008, 23.614], [6.883, 7.65, 19.065], [0.989, 9.628, 20.002], [5.0, 4.257, 21.8], [2.276, 0.756, 21.601], [6.494, 3.569, 17.566], [0.866, 6.01, 22.088], [2.234, 9.512, 23.561], [3.528, 4.256, 23.189], [7.485, 2.511, 23.57], [7.528, 4.254, 21.607], [7.832, 8.793, 17.513], [2.386, 4.362, 19.454], [10.1, 5.843, 18.138], [7.528, 0.764, 21.607], [1.255, 2.507, 19.929], [7.527, 7.758, 21.606], [4.675, 9.508, 23.612], [3.528, 0.757, 23.186], [5.544, 6.77, 13.612], [6.114, 6.007, 22.09], [3.778, 3.132, 18.533], [3.529, 7.757, 23.19], [7.485, 9.512, 23.561], [2.202, 7.694, 17.424], [2.278, 4.26, 21.602], [8.615, 8.281, 14.738], [8.78, 7.758, 23.19], [9.928, 2.507, 23.611], [10.249, 0.758, 21.796], [3.596, 7.68, 15.323], [9.498, 2.697, 16.396], [4.676, 2.506, 23.615], [5.44, 7.614, 17.776], [3.352, 6.04, 18.955], [10.474, 2.508, 18.177], [7.485, 6.01, 23.563], [7.51, 5.772, 15.307], [5.861, 9.341, 15.321], [2.278, 7.758, 21.606], [0.865, 9.509, 22.086], [8.781, 0.758, 23.191], [3.378, 9.479, 19.182], [10.459, 7.69, 18.673], [9.224, 3.977, 19.008], [9.0, 6.474, 14.878], [4.674, 10.169, 17.563], [9.971, 9.694, 17.92], [4.375, 8.896, 14.426], [8.133, 6.147, 18.481], [4.745, 3.367, 17.096], [0.192, 3.607, 14.83], [4.287, 8.711, 12.69], [1.327, 1.009, 17.764], [4.433, 6.371, 11.134], [6.561, 0.895, 17.53], [9.069, 8.554, 12.025], [3.384, 10.393, 14.801], [7.508, 9.149, 15.865], [1.916, 9.687, 16.477]]}, "structure_after_r2SCAN": {"cell_angstrom": [10.5, 10.5, 29.0], "elements": "Si O O O O O O O O O Si O Si O O Si Si Si O O O O Si O O O O O Si O O Si O O O Si Si O O O O O O O O Si O Si O O Si Si Si O Si Si Si Si O O Si O O Si O O O Si O O Si O O O Hf Hf Hf O O Hf Hf O O O O Hf O O O Hf O O Hf O O O Hf O O Hf Hf Hf O Hf O O O O Hf O Hf O O O Hf Hf O O O O Hf O Hf O Hf O O O O Hf O O O O O O O Hf O O O O Hf Hf O O O Ge Ag Ag Ge O Ge Ag O O O O O O Ge Ag", "tags": "101111111000101100001001001001001111110001001000101111111000110011000111211211111111222211121212121221211221222221112122212122121222112111211222111111111111111111", "positions_angstrom": [[6.918, 3.808, 11.259], [1.604, 3.578, 8.795], [9.145, 1.367, 9.917], [0.273, 9.758, 13.243], [4.127, 4.234, 13.416], [7.995, 9.606, 9.886], [7.026, 10.473, 12.571], [6.091, 4.526, 10.062], [3.149, 8.713, 10.004], [5.848, 6.997, 9.158], [1.526, 3.075, 7.262], [8.261, 9.441, 5.531], [9.405, 2.324, 11.175], [1.726, 1.472, 7.197], [9.572, 5.803, 13.217], [0.499, 5.75, 12.411], [8.939, 3.014, 6.177], [4.393, 4.19, 7.204], [9.164, 0.213, 7.654], [5.529, 4.785, 6.146], [5.038, 0.154, 10.886], [5.599, 0.946, 6.36], [9.341, 0.075, 6.036], [0.979, 7.302, 12.371], [7.541, 5.536, 7.715], [2.897, 3.779, 6.598], [6.35, 2.306, 11.442], [0.413, 10.182, 5.774], [8.28, 0.438, 8.974], [1.468, 4.728, 13.29], [4.138, 5.215, 8.437], [7.196, 8.347, 6.163], [9.196, 1.619, 12.62], [6.525, 7.98, 11.549], [0.547, 9.188, 10.552], [0.23, 8.688, 12.057], [1.778, 9.535, 9.594], [4.046, 1.994, 15.816], [1.435, 9.415, 8.014], [3.192, 10.084, 6.126], [8.231, 4.339, 5.474], [8.062, 0.164, 15.284], [5.116, 2.912, 7.9], [6.744, 0.899, 8.689], [8.347, 7.012, 9.953], [7.1, 5.345, 6.156], [7.702, 2.66, 7.201], [7.386, 6.855, 8.659], [2.517, 0.491, 9.879], [7.171, 6.848, 5.475], [1.373, 3.791, 10.387], [5.035, 5.713, 9.722], [5.828, 0.923, 12.064], [6.84, 4.705, 12.557], [3.958, 10.162, 9.857], [7.911, 8.324, 10.836], [5.153, 7.359, 12.17], [1.708, 10.411, 6.758], [7.702, 8.119, 7.692], [9.097, 1.572, 5.385], [3.639, 1.391, 14.347], [2.451, 2.296, 13.66], [4.488, 10.1, 8.355], [6.295, 1.896, 7.498], [0.632, 5.196, 10.874], [4.834, 1.235, 13.29], [5.653, 8.899, 6.181], [4.717, 10.113, 6.746], [10.487, 3.394, 6.688], [0.466, 2.65, 11.054], [2.752, 3.725, 12.877], [2.757, 3.676, 11.241], [4.374, 5.889, 23.407], [0.692, 5.769, 19.749], [3.61, 6.61, 16.883], [5.813, 9.392, 21.88], [7.372, 2.031, 16.154], [4.317, 4.821, 16.134], [6.52, 2.933, 14.748], [6.936, 0.671, 19.204], [1.56, 7.692, 19.158], [6.17, 2.412, 19.788], [0.831, 4.161, 17.682], [5.874, 5.808, 19.778], [1.932, 5.891, 23.355], [0.562, 2.391, 21.875], [9.625, 9.391, 23.406], [4.698, 0.642, 21.589], [9.988, 6.072, 15.986], [1.955, 0.428, 19.279], [6.176, 9.376, 19.733], [9.947, 7.641, 21.592], [8.807, 10.364, 13.386], [4.699, 7.64, 21.593], [8.5, 3.638, 10.915], [9.948, 4.142, 21.591], [5.862, 4.826, 14.226], [1.932, 2.392, 23.348], [8.711, 1.117, 18.524], [8.478, 4.14, 22.984], [5.816, 2.391, 21.885], [7.045, 4.246, 19.214], [9.625, 5.89, 23.406], [6.594, 7.535, 18.894], [0.677, 9.536, 19.801], [4.698, 4.14, 21.592], [1.974, 0.639, 21.393], [6.253, 3.47, 17.4], [0.563, 5.892, 21.88], [1.932, 9.395, 23.353], [3.226, 4.139, 22.981], [7.183, 2.394, 23.362], [7.226, 4.136, 21.4], [7.554, 8.69, 17.378], [2.107, 4.258, 19.259], [9.829, 5.741, 17.975], [7.226, 0.646, 21.4], [0.971, 2.387, 19.723], [7.225, 7.641, 21.399], [4.373, 9.39, 23.404], [3.226, 0.639, 22.978], [5.433, 6.745, 13.617], [5.812, 5.89, 21.882], [3.508, 3.039, 18.36], [3.227, 7.639, 22.982], [7.183, 9.394, 23.353], [1.856, 7.521, 17.223], [1.976, 4.142, 21.394], [8.42, 8.209, 14.623], [8.477, 7.64, 22.982], [9.626, 2.39, 23.404], [9.947, 0.64, 21.588], [3.346, 7.648, 15.178], [9.269, 2.639, 16.196], [4.374, 2.388, 23.407], [5.144, 7.524, 17.604], [3.065, 5.938, 18.778], [10.202, 2.404, 17.98], [7.183, 5.892, 23.355], [7.383, 5.691, 15.255], [5.655, 9.323, 15.191], [1.975, 7.64, 21.398], [0.563, 9.391, 21.879], [8.478, 0.64, 22.983], [3.041, 9.34, 18.95], [10.126, 7.596, 18.521], [8.966, 3.869, 18.825], [8.834, 6.419, 14.74], [4.389, 10.063, 17.433], [9.73, 9.593, 17.66], [4.186, 8.845, 14.31], [7.865, 6.037, 18.327], [4.507, 3.27, 16.954], [0.116, 3.675, 14.839], [4.204, 8.654, 12.58], [1.012, 0.861, 17.558], [4.427, 6.324, 11.109], [6.238, 0.799, 17.338], [9.047, 8.572, 12.009], [3.185, 10.334, 14.624], [7.283, 9.066, 15.73], [1.578, 9.496, 16.148]]}, "run_times": ["melt and quench of 2 cells with the learned potential PET-MAD, 64 runs (162 atoms): 2,078 to 6,622 s each on 4 vCPUs (AMD EPYC, Intel Xeon).", "r²SCAN relaxation, 127 runs (162 atoms): 109 to 910 s each on 16 vCPUs (AMD EPYC, Intel Xeon).", "HSE06 single point, 3 runs (162 atoms): 580 to 706 s each on 16 vCPUs (AMD EPYC)."]}